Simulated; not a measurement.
{"formula": "C12H8MnN6O5", "space_group": "P-1", "property": "orbital make-up of the electronic states", "method": {"name": "r²SCAN+rVV10, with Löwdin's projections of the states", "program": "our DFT code", "known_error": "In our tests on 61 crystals, our DFT code and VASP agreed within 0.05 eV on a centre and 1 point on a share nine times in ten, but another choice of orbitals often changes a share by 10 to 60% of itself, and typically moves a centre by 0.1 eV, or by 0.3 for an early metal's d and 0.7 for a metal's p."}, "notes": ["Our DFT code projects the states on free atoms' orbitals, made orthogonal by Löwdin's method, and our own script averages over energy, so counts and shares are approximate.", "A shell's centre is the mean energy of the middle 80% of its filled states, over all its element's atoms, and its marks are the means around their 10% and 90% points. Its count includes its share of the bonds, so a formally empty shell has one too.", "Energies are from the valence-band top, and states are counted down to −12 eV. A shell may have gaps between its marks, so its centre is a mean and needn't be a level. Weight in a distant band can pull a mark far out, and the centre too.", "The shares of the highest filled and the lowest empty state are means over any states that are degenerate with them. Those within 0.3 eV can differ, since a flatter band nearby can outweigh that state.", "The rest of the states lies in shells that aren't named, such as most elements' outer s, or in no orbital, as between the atoms. Most metals' empty p shells aren't projected on, so their neighbours' counts and shares take in part of that weight.", "The remaining notes are on the crystal's structure and ground state.", "Without a U, the gap in r²SCAN+rVV10 of a compound with moments on an open d shell can be several times too narrow.", "r²SCAN+rVV10 can choose the wrong magnetic order, or give one to a crystal that really has none."], "caution": "Some of these results are doubtful; see the notes after them.", "values": {"filled_shells": {"Mn 3d": {"electrons_per_atom": 5.2, "centre_eV": -1.58, "lower_mark_eV": -4.5, "upper_mark_eV": -0.1}, "C 2p": {"electrons_per_atom": 2.3, "centre_eV": -6.29, "lower_mark_eV": -10.3, "upper_mark_eV": -2.4}, "O 2p": {"electrons_per_atom": 4.8, "centre_eV": -4.54, "lower_mark_eV": -8.5, "upper_mark_eV": -1.9}, "N 2p": {"electrons_per_atom": 3.1, "centre_eV": -5.43, "lower_mark_eV": -10.2, "upper_mark_eV": -2.7}, "H 1s": {"electrons_per_atom": 0.6, "centre_eV": -7.72, "lower_mark_eV": -10.9, "upper_mark_eV": -5.4}}, "shares_within_0.3_eV_of_the_valence_band_top_percent": {"Mn 3d": 65, "O 2p": 17, "N 2p": 7, "C 2p": 4, "the rest": 6}, "shares_within_0.3_eV_of_the_conduction_band_bottom_percent": {"C 2p": 74, "O 2p": 16, "N 2p": 4, "Mn 3d": 2, "the rest": 4}, "shares_of_the_highest_filled_state_percent": {"Mn 3d": 64, "O 2p": 14, "N 2p": 11, "C 2p": 4, "the rest": 7}, "shares_of_the_lowest_empty_state_percent": {"C 2p": 75, "O 2p": 15, "N 2p": 4, "Mn 3d": 1, "the rest": 4}}, "structure": {"cell": {"a": 8.728, "b": 9.268, "c": 9.59, "alpha": 108.76, "beta": 109.89, "gamma": 105.22}, "sites": [["Mn", "2i", 0.1215, 0.2981, 0.4875], ["C", "2i", 0.0669, 0.6093, 0.1694], ["C", "2i", 0.1167, 0.4831, 0.9341], ["C", "2i", 0.1306, 0.7067, 0.3525], ["C", "2i", 0.1437, 0.2628, 0.1578], ["C", "2i", 0.182, 0.5913, 0.0999], ["C", "2i", 0.2367, 0.671, 0.7198], ["C", "2i", 0.3205, 0.9466, 0.9438], ["C", "2i", 0.3775, 0.254, 0.3127], ["C", "2i", 0.3789, 0.8414, 0.8574], ["C", "2i", 0.3798, 0.1163, 0.6385], ["C", "2i", 0.4352, 0.1002, 0.0819], ["C", "2i", 0.4901, 0.6193, 0.2465], ["O", "2i", 0.0023, 0.9835, 0.6838], ["O", "2i", 0.0218, 0.7627, 0.3886], ["O", "2i", 0.0766, 0.6534, 0.6683], ["O", "2i", 0.2745, 0.7239, 0.4536], ["O", "2i", 0.286, 0.5554, 0.6765], ["N", "2i", 0.1973, 0.1902, 0.0532], ["N", "2i", 0.2492, 0.3035, 0.3187], ["N", "2i", 0.3492, 0.1871, 0.1547], ["N", "2i", 0.3493, 0.2556, 0.6492], ["N", "2i", 0.3705, 0.6815, 0.1991], ["N", "2i", 0.4516, 0.8516, 0.2725], ["H", "2i", -0.0053, 0.0712, 0.6488], ["H", "2i", 0.0274, 0.2892, 0.1194], ["H", "2i", 0.0673, 0.0456, 0.8047], ["H", "2i", 0.208, 0.4719, 0.8821], ["H", "2i", 0.1785, 0.9034, 0.9035], ["H", "2i", 0.276, -0.0096, 0.568], ["H", "2i", 0.4588, 0.4879, 0.2061], ["H", "2i", 0.4895, 0.2633, 0.4147]], "relaxed_in": "r²SCAN+rVV10", "starting_structure": "a measured one from the Crystallography Open Database"}, "ground_state": {"method": "r²SCAN+rVV10", "program": "our DFT code", "energy_above_hull_meV_per_atom": 229, "magnetic_order": "antiferromagnetic"}, "notes_on_the_results": {"notes": ["What a shell has below the lowest energy that is counted, as in the 2s bands of N, O and F, is left out, so its count can be short. That limit may run through a band here, so the marks and centres of C 2p, N 2p and H 1s may depend on it."]}, "run_times": {"this_property": ["Our DFT code, r²SCAN+rVV10 single point with density of states (64 atoms, 48 k-points, 392-point k-mesh for the density of states, spin-polarised): 16 min on 16 vCPUs (AMD EPYC)."]}}